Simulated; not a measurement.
{"formula": "KLaHgSe3", "space_group": "Cmcm", "property": "orbital make-up of the electronic states", "method": {"name": "r²SCAN+rVV10, with Löwdin's projections of the states", "program": "our DFT code", "known_error": "In our tests on 61 crystals, our DFT code and VASP agreed within 0.05 eV on a centre and 1 point on a share nine times in ten, but another choice of orbitals often changes a share by 10 to 60% of itself, and typically moves a centre by 0.1 eV, or by 0.3 for an early metal's d and 0.7 for a metal's p."}, "notes": ["Our DFT code projects the states on free atoms' orbitals, made orthogonal by Löwdin's method, and our own script averages over energy, so counts and shares are approximate.", "A shell's centre is the mean energy of the middle 80% of its filled states, over all its element's atoms, and its marks are the means around their 10% and 90% points. Its count includes its share of the bonds, so a formally empty shell has one too.", "Energies are from the valence-band top, and states are counted down to −12 eV, or −17 for K 3p, La 5d, Hg 5d and Se 4p. A shell may have gaps between its marks, so its centre is a mean and needn't be a level. Weight in a distant band can pull a mark far out, and the centre too.", "The shares of the highest filled and the lowest empty state are means over any states that are degenerate with them. Those within 0.3 eV can differ, since a flatter band nearby can outweigh that state.", "The d shell of La is wide enough to take in part of the neighbours' states, so its weight in the filled states can be too high.", "The f shell of La is empty in the free atom, so its count is mixed in from other states, and its weight in the filled states depends much on the projection.", "These states are calculated without spin–orbit coupling, which would split Hg 5d and Se 4p.", "The remaining notes are on the crystal's structure and ground state.", "The gap in r²SCAN+rVV10 is typically 20 to 30% too narrow, by our tests.", "With spin–orbit coupling a gap in r²SCAN+rVV10 is usually too narrow, so it needn't be nearer the real one than the gap without."], "caution": "Some of these results are doubtful; see the notes after them.", "values": {"filled_shells": {"K 3p": {"electrons_per_atom": 6.0, "centre_eV": -13.27, "lower_mark_eV": -13.3, "upper_mark_eV": -13.2}, "La 5d": {"electrons_per_atom": 1.8, "centre_eV": null, "lower_mark_eV": null, "upper_mark_eV": -0.9}, "La 4f": {"electrons_per_atom": 0.2, "centre_eV": -0.81, "lower_mark_eV": -3.5, "upper_mark_eV": -0.2}, "Hg 5d": {"electrons_per_atom": 9.9, "centre_eV": -6.56, "lower_mark_eV": -6.7, "upper_mark_eV": -5.8}, "Se 4p": {"electrons_per_atom": 4.8, "centre_eV": -1.46, "lower_mark_eV": -3.8, "upper_mark_eV": -0.4}}, "shares_within_0.3_eV_of_the_valence_band_top_percent": {"Se 4p": 88, "La 4f": 5, "Hg 5d": 3, "La 5d": 1, "the rest": 2}, "shares_within_0.3_eV_of_the_conduction_band_bottom_percent": {"Se 4p": 32, "La 5d": 4, "La 4f": 1, "the rest": 63}, "shares_of_the_highest_filled_state_percent": {"Se 4p": 88, "La 4f": 6, "Hg 5d": 4, "the rest": 3}, "shares_of_the_lowest_empty_state_percent": {"Se 4p": 27, "La 5d": 4, "the rest": 68}}, "structure": {"cell": {"a": 4.377, "b": 14.406, "c": 11.413}, "sites": [["K", "4c", 0, 0.2514, 0.25], ["La", "4a", 0, 0, 0], ["Hg", "4c", 0, 0.5406, 0.25], ["Se", "4c", 0, 0.9242, 0.25], ["Se", "8f", 0, 0.3622, 0.5572]], "relaxed_in": "r²SCAN+rVV10", "starting_structure": "a calculated one from the Open Quantum Materials Database"}, "ground_state": {"method": "r²SCAN+rVV10", "program": "our DFT code", "energy_above_hull_meV_per_atom": 16, "magnetic_order": "none"}, "notes_on_the_results": {"notes": ["Part of La 5d lies far down, among the s bands, which pull its lower mark down to −10.9 eV, and can pull its centre too, which comes out at −2.76 eV, so neither is given as a value.", "The highest energy at which K 3p holds most of the states is −13.15 eV, and the next band begins 0.60 eV above that.", "The rest of the states lies in shells that aren't named, such as most elements' outer s, or in no orbital, as between the atoms. At the conduction-band bottom it is so large that the named shells are a poor description. Most metals' empty p shells aren't projected on, so their neighbours' counts and shares take in part of that weight."]}, "run_times": {"this_property": ["Our DFT code, r²SCAN+rVV10 single point with density of states (12 atoms, 108 k-points, 845-point k-mesh for the density of states): 34 s on 16 vCPUs (Intel Xeon)."]}}